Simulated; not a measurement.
{"formula": "Cu2CrF6", "space_group": "Pnnm", "property": "relaxed structure and formation energy", "method": {"name": "r²SCAN+U (U = 1 eV on Cr)", "program": "dft", "known_error": "On oxides and halides with a U in our tests, it missed measured formation enthalpies by 0.03 eV per atom and volumes by 1% on average. Its competing phases and elements may have used any of our builds. Put on one zero, their energies agreed within 0.13 meV per atom in nine of ten, but about one magnetic run in fifty ended in another state."}, "notes": ["A learned potential took the relaxation's first steps, and DFT finished it. No distortion of lower symmetry was looked for, except any that an order of spins or orbitals brings, so the crystal may be unstable against one.", "The hull is built from a list of measured and predicted phases of these elements, in the same method. Most of those were relaxed by a learned potential and then loosely by DFT, which in a few left the potential's cell as it was.", "The energies of the metals with a U, and of O₂, F₂ and Cl₂, each have a shift that is fitted to measured formation enthalpies.", "In our tests on fluorides of Cr and Co, the method favoured the metal's higher valence by about 0.2 eV per metal atom, which bears on the energy above the hull.", "A label such as F1 counts that element's sites, in the structure's order.", "The formation energy is relative to fcc Cu, Cr's fitted energy and F₂'s fitted energy.", "Our list of phases has no other structure of this formula, so none was compared.", "r²SCAN+U can choose the wrong magnetic order, or give one to a crystal that really has none."], "caution": "Some of these results are doubtful; see the notes after them.", "values": {"formation_energy_eV_per_atom": -2.209, "energy_above_hull_meV_per_atom": 67, "band_gap_eV": 0.0, "states_at_fermi_level_per_eV_per_atom": 0.43, "unenhanced_sommerfeld_coefficient_mJ_per_K2_per_mol_of_atoms": 1.02, "density_g_per_cm3": 4.26, "volume_Å3_per_atom": 12.69, "magnetic_order": "ferrimagnetic", "kind_of_order_is_decided_in_this_method": false, "net_moment_μB_per_formula_unit": 2.0, "dimensions_of_bonding": 3, "is_polar": false, "nearest_neighbours_Å": {"Cr–F": 1.92, "Cu–F": 1.97}, "neighbours": {"Cu": "6 F (2 at 1.97, 2 at 2.09 and 2 at 2.34 Å) [CuF₆ octahedron, uneven bonds, angles 72 to 98°]", "Cr": "6 F (4 at 1.92 and 2 at 1.94 Å) [CrF₆ octahedron, angles 85 to 95°]", "F1": "1 Cr at 1.94 Å and 2 Cu at 2.09 Å", "F2": "1 Cr at 1.92 Å and 2 Cu at 1.97 and 2.34 Å"}, "shortest_distances_of_other_pairs_Å": {"Cu–Cr": 3.2, "Cu–Cu": 3.25}, "lowest_mixture_of_other_formulas": [{"formula": "CuF2", "space_group": "P2_1/c", "share_of_atoms": 0.5, "formation_energy_eV_per_atom": -1.847, "structure_is_from": "the Materials Project"}, {"formula": "CrF3", "space_group": "R-3c", "share_of_atoms": 0.444, "formation_energy_eV_per_atom": -3.044, "structure_is_from": "the Materials Project"}, {"formula": "Cu", "share_of_atoms": 0.056}], "energy_above_that_mixture_meV_per_atom": 67}, "structure": {"cell": {"a": 4.834, "b": 5.506, "c": 8.581}, "sites": [["Cu", "4e", 0, 0, 0.1892], ["Cr", "2c", 0, 0.5, 0], ["F", "4g", 0.1734, 0.1829, 0], ["F", "8h", 0.235, 0.6321, 0.1584]], "relaxed_in": "r²SCAN+U (U = 1 eV on Cr)", "before_relaxation": {"source": "a calculated one from the Alexandria database", "space_group": "Pnnm", "cell": {"a": 4.899, "b": 5.637, "c": 8.685}, "sites": [["Cu", "4e", 0, 0, 0.1886], ["Cr", "2c", 0, 0.5, 0], ["F", "4g", 0.1728, 0.1837, 0], ["F", "8h", 0.2358, 0.6326, 0.1596]]}}, "notes_on_the_results": {"notes": ["The states at the Fermi level are averaged over about 0.1 eV. Its bands overlap so little that this average may be what gives it most of them, so they and the Sommerfeld coefficient are only rough.", "Through its 6 F, Cu shares edges with 1 Cu and 2 Cr, and corners with 4 Cu (Cu–F–Cu 124°) and 2 Cr. Through its 6 F, Cr shares edges with 4 Cu, and corners with 4 Cu.", "The magnetic order is undecided, since the lowest states are too close to rank with confidence.", "Occupations of the d shells' natural orbitals, out of 1 for each spin, with U = 1 eV on Cr: Cr, majority 0.97 × 3, 0.26, 0.25 and minority 0.20, 0.19, 0.09, 0.08 × 2.", "The electrons with a U may settle in several states, and this is the lowest that a search found in this cell.", "Any gap is under 0.05 eV, as the valence and conduction bands touch or nearly do. They are at most 0.03 eV apart.", "The crystal comes out as a metal with its U, which suits insulators: a U favours moments, and an order of charges or orbitals that would open a gap can be missed."]}, "run_times": {"relaxation_and_ground_state": ["The learned potential PET-OMat, first guess at the structure, which DFT may not use (18 atoms): 10 s on 4 vCPUs (AMD EPYC).", "r²SCAN+U single point, 5 runs (18 atoms): from 10 s (120 k-points, light settings) to 18 s (36 k-points, spin-polarised) on 4 vCPUs (AMD EPYC), summing to 72 s.", "r²SCAN+U single point, 32 runs (spin-polarised): from 9 s (18 atoms, 120 k-points, light settings) to 47 s (36 atoms, 180 k-points) on 16 vCPUs (AMD EPYC), summing to 9.9 min.", "r²SCAN+U search for the lowest filling of the orbitals, 2 runs (18 atoms, spin-polarised, light settings): 12 s (18 k-points) and 53 s (12 k-points) on 4 vCPUs (AMD EPYC).", "r²SCAN+U relaxation (18 atoms, 180 k-points, spin-polarised, 7 steps): 33 s on 16 vCPUs (AMD EPYC).", "r²SCAN+U single point with band energies, 2 runs (18 atoms, 360 k-points, spin-polarised): 18 s (bands at 21 k-points) and 39 s (bands at 196 k-points) on 16 vCPUs (AMD EPYC).", "Together these used 3.2 vCPU-hours."]}}